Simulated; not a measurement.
{"formula": "SrMg4Au5", "space_group": "P4/mmm", "property": "optical response and colour of a metal", "method": {"name": "r²SCAN", "program": "dft", "known_error": "In our tests on 21 metals, its reflectance near 633 nm missed the measured one by 4 percentage points in the median, but by 19 to 28 in copper, TiN and AuAl₂, and in an earlier test by 38 in VN."}, "notes": ["The spectrum is that of independent particles, without local fields or spin–orbit coupling. The free electrons' damping isn't calculated, but taken as 0.1 eV. The transitions between bands are smeared by 0.1 eV, and their lifetimes, which would smooth peaks and dips, are left out.", "A reflectance is a flat surface's at normal incidence, and the colour is that of its mirror reflection in daylight. They and ε are means over polarisations. The film is free-standing and has that mean ε, and the sunlight is AM1.5G. The sphere is far smaller than the wavelength, and a value for a range is a mean over photon energy. The dip is the lowest clear local minimum from 390 to 750 nm, and its place is only rough.", "r²SCAN puts the filled d bands of Au too high, so any transitions from them begin too low, in a true metal by some tenths of an eV.", "The lowest plasmon is taken as the first energy at which ε₁ rises through zero with an ε₂ under 2, or under 5 if that zero is sharp."], "values": {"unscreened_plasma_energy_of_free_electrons_eV": 6.94, "least_unscreened_plasma_energy_over_polarisations_eV": 4.76, "polarisation_of_plasmon_and_onset": "across c", "lowest_plasmon_eV": null, "interband_onset_eV": null, "reflectance_percent": {"450 nm": 81, "550 nm": 79, "633 nm": 71, "650 nm": 71}, "permittivity_at_633_nm": {"ε1": -12, "ε2": 17}, "dip_in_reflectance": {"wavelength_nm": 630, "reflectance_percent": 71}, "interband_ε2": {"0.5 eV": 50, "0.75 eV": 40, "1 eV": 39, "1.25 eV": 34, "1.5 eV": 19, "2 eV": 18, "3 eV": 3.7, "5 eV": 3.3}, "plasmonic_quality_−ε1/ε2_at_633_nm": 0.71, "colour_CIELAB": {"L*": 90, "a*": -3, "b*": -2, "C*": 4}, "sunlight_absorbed_by_an_opaque_piece_percent": 20, "daylight_through_a_10_nm_film_percent": 22, "width_of_hyperbolic_range_eV": 0.0, "absorption_of_a_small_sphere_in_water_um2_per_um3": {"400 to 700 nm": 13, "700 to 1350 nm": 2.5}, "mean_interband_ε2_from_800_to_2500_nm": 35}, "structure": {"cell": {"a": 3.392, "c": 16.746}, "sites": [["Sr", "1a", 0, 0, 0], ["Mg", "2g", 0, 0, 0.2208], ["Mg", "2g", 0, 0, 0.4076], ["Au", "1d", 0.5, 0.5, 0.5], ["Au", "2h", 0.5, 0.5, 0.1331], ["Au", "2h", 0.5, 0.5, 0.3156]], "relaxed_in": "r²SCAN", "starting_structure": "a calculated one from the Alexandria database"}, "ground_state": {"method": "r²SCAN", "program": "dft", "energy_above_hull_meV_per_atom": 46, "magnetic_order": "none"}, "notes_on_the_results": {"notes": ["The free electrons' plasma energy is 6.94 eV (7.8 across c and 4.8 along c). The plasmon is given for light polarised across c, where the crystal conducts best. That polarisation's ε₁ first rises through zero at 4.84 eV, but with an ε₂ of 3.0 that is too damped to count as a plasmon. With such a loss a zero counts only if its width is under a fifth of its energy, and this one's width is 1.93 eV. That polarisation has no plasmon up to 21 eV. By axis, the lowest plasmons are: none under 8 eV (a zero at 4.84 eV is too damped) across c and 7.93 eV (a zero at 5.06 eV is too damped) along c.", "Up to 8 eV, the mean ε₂ of the transitions between bands has local peaks of 20 at 2.1 eV and 4.2 at 5.4 eV. For light polarised across c, the ε₂ of the transitions between bands is already over 1 at 0.3 eV, the lowest energy that is looked at, so no onset is given.", "At 633 nm, by axis, ε is −17 + 13i across c and −2.4 + 25i along c. Depending on the polarisation, it reflects 76% across c and 59% along c, a contrast of 18 points by the unrounded values.", "Between 0.5 and 5 eV, a small sphere of it in water absorbs with its most prominent peak at 3.68 eV, where its cross-section for each volume is 150 μm² per μm³ and ε is −3.4 + 2.4i for the polarisation that absorbs most. The sphere's plasmon needs ε₁ near −3.5 and a small ε₂.", "From 5.16 eV to 5.41 eV, ε₁ is negative for one polarisation and positive for another, and that is the widest of several such stretches. But to count as hyperbolic it has to be larger in size than ε₂ in both, and no such range is 0.05 eV wide. Within that stretch it comes nearest at 5.27 eV, where ε is −0.49 + 4.4i across c and 0.39 + 3.7i along c."]}, "run_times": {"this_property": ["r²SCAN single point with independent-particle optics (10 atoms, 324 k-points, 162-point k-mesh for the optics, 137 bands, k·p interpolation between the k-points): 99 s on 4 vCPUs (AMD EPYC)."]}}